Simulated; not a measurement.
{"formula": "Y4NiIr2", "space_group": "R-3m", "property": "plasma frequency and Fermi velocity", "method": {"name": "r²SCAN", "program": "The DFT code and BoltzTraP2 26.3.1", "known_error": "In our tests on 28 metals, its plasma frequencies missed the measured ones by 13% in the median and were mostly too high, most of all in the magnets Fe and FeSn, at 1.7 and 2.6 times the measured."}, "notes": ["BoltzTraP2 interpolated the bands from 144 irreducible k-points. The sums over the Fermi surface are at 300 K, without spin–orbit coupling. The plasma frequency is Drude's, unscreened. All electrons are taken to have one mean free path λ, which isn't calculated. Correlations that make electrons heavier are left out."], "values": {"plasma_frequency_eV": 4.12, "rms_fermi_velocity_1e5_m_per_s": 5.54, "resistivity_times_mean_free_path_1e-16_ohm_m2": 16.6, "lowest_plasma_frequency_eV": 3.94, "highest_plasma_frequency_eV": 4.2, "resistivity_times_mean_free_path_along_best_axis_1e-16_ohm_m2": 16.2, "resistivity_times_mean_free_path_along_worst_axis_1e-16_ohm_m2": 17.3}, "structure": {"cell": {"a": 4.789, "c": 23.509}, "sites": [["Y", "6c", 0, 0, 0.1255], ["Y", "6c", 0, 0, 0.3761], ["Ni", "3a", 0, 0, 0], ["Ir", "6c", 0, 0, 0.2511]], "relaxed_in": "r²SCAN", "starting_structure": "a calculated one from the Alexandria database"}, "ground_state": {"method": "r²SCAN", "program": "dft", "energy_above_hull_meV_per_atom": 12, "magnetic_order": "none"}, "notes_on_the_results": {"notes": ["The plasma frequency is 4.20 eV in the ab plane and 3.94 along c, with a root mean square of 4.12. On their own k-mesh, these sums have 0.47 states per eV and atom at the Fermi level.", "The resistivity times λ is 16.2 × 10⁻¹⁶ Ω m² in the ab plane and 17.3 along c, with a harmonic mean of 16.6."]}, "run_times": {"this_property": ["r²SCAN single point with band energies, 2 runs (7 atoms, 256 k-points): 15 s (bands at 58 k-points) and 19 s (bands at 144 k-points) on 4 vCPUs (AMD EPYC).", "r²SCAN single point with band energies (7 atoms, 256 k-points, bands at 320 k-points): 12 s on 16 vCPUs (AMD EPYC).", "BoltzTraP2, band interpolation and Boltzmann transport, 2 runs (7 atoms, 5 bands): 4 s (58 irreducible k-points) and 4 s (144 irreducible k-points) on 4 vCPUs (AMD EPYC).", "Together these used 6.0 vCPU-minutes."]}}